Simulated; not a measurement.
{"formula": "Hf4CuAu", "space_group": "P4/mmm", "property": "Mössbauer parameters", "of": {"nucleus": "197Au"}, "method": {"name": "r²SCAN", "program": "dft", "known_error": "Those of linear gold(I) were 11 to 38% too small, and those of square-planar gold(III) up to 1.9 mm/s off, most of all where the measured one is near zero."}, "notes": ["Spin–orbit coupling is left out, which can move the gradients at and beside Hf and Au. In our tests it moved some heavy elements' by next to nothing, and Bi's in Bi₂Se₃ by over half.", "The line was fitted to shifts from −1.47 to +2.45 mm/s, so one outside that range may be further off."], "structure": {"cell": {"a": 3.194, "c": 11.427}, "sites": [["Hf", "2g", 0, 0, 0.3322], ["Hf", "2h", 0.5, 0.5, 0.1505], ["Cu", "1a", 0, 0, 0], ["Au", "1d", 0.5, 0.5, 0.5]], "relaxed_in": "r²SCAN", "starting_structure": "a calculated one from the Alexandria database"}, "values": {"sites": {"Au": {"isomer_shift_mm_per_s": null, "quadrupole_splitting_mm_per_s": -2.23, "Vzz_1e21_V_per_m2": -21.1, "asymmetry": 0, "Vzz_axis": "along c"}}}, "ground_state": {"method": "r²SCAN", "program": "dft", "energy_above_hull_meV_per_atom": 2, "magnetic_order": "none"}, "notes_on_the_results": {"notes": ["The parameters are for atoms at rest. Velocities are for the γ ray of 77.3 keV. The splitting has the sign of eQVzz, for the ground level's tabulated quadrupole moment Q of +547 mb (Stone, IAEA, INDC(NDS)-0833, 2021).", "At Au the isomer shift comes out as +5.31 mm/s.", "By Löwdin's projections in the DFT code, Au's d orbitals hold 9.55 electrons, and dxy + dx²−y² − (dxz + dyz)/2 − dz² is +0.01, with z along the axis of Vzz. These counts move charge from anions to cations, so they compare only between sites with like neighbours, and to about 0.03 electron. A positive imbalance makes Vzz more positive, but uneven p orbitals, which aren't counted, often outweigh it.", "The isomer shift is against a source in Pt, from the density at the nucleus by a straight line that is fitted to the measured shifts of 12 sites. It misses those by nearly a fifth of their range, so the shift isn't given as a value."]}, "run_times": {"this_property": ["r²SCAN single point with electric field gradients (6 atoms, 3,240 k-points): 2.4 min on 4 vCPUs (Intel Xeon).", "r²SCAN single point with electric field gradients on a coarser k-mesh as a check (6 atoms, 1,568 k-points): 32 s on 4 vCPUs (Intel Xeon).", "r²SCAN single point (6 atoms, 726 k-points): 28 s on 4 vCPUs (AMD EPYC).", "Together these used 13 vCPU-minutes."]}}